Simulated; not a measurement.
{"film": "amorphous In–Ga–Zn oxide (In:Ga:Zn = 5:1:3)", "defect": "one added H", "method": "Plane-wave PAW DFT in VASP 6.6.1, with the potentials In_d, Ga_d_GW, Zn, O and H, at 450 eV, in a periodic amorphous cell of about 72 metal atoms, made self-consistent at the one k-point (¼, ¼, ¼). Each run begins with a rough one in PBEsol, which in a charged cell gives a BRMIX warning, as it starts from neutral atoms. Every run is a single point at a structure that r²SCAN relaxed in our DFT code, in a cell that a learned potential had quenched. A defect's structure is a minimum from a search about one site. It needn't be the lowest there, nor its charge the stable one. The cell has one defect for about 100 O, and a uniform background cancels any charge. Its O are matched to the perfect film's by the least movement, which also names any vacant site, and a distance from the defect is from the nearest of that site and its H. r²SCAN and LAK are meta-GGAs, and HSE06 is a screened hybrid. A shift is a core electron's binding energy, as XPS sees it, less its element's mean in the perfect cell. An initial-state shift has no hole, and is that of the depth of r²SCAN's 1s level, for the metals too. A shift with the hole comes from the cost in total energy of taking an electron from one atom's O 1s, In 3d, Ga 2p or Zn 2p shell and out of the cell, while the valence electrons relax, without spin, and the atoms and the other core electrons are held. That cost less the 1s level's depth is set against its mean over eight O, or two atoms of that metal, drawn at random from the perfect cell, and the difference is added to the initial-state shift. A defect's cell is aligned with the perfect one on the levels of the half of the atoms that lie furthest from the defect. The atoms described are any hydroxyl's O, the nearest metal to any H on metal and, where electrons are trapped, the nearby metal or pair of metals whose spheres gain most s electrons in r²SCAN. Beside an H, those must also match the metals that hold the electrons in our DFT code. If that leaves no O or no metal, the most changed one is added, which is that within 4 Å whose 1s level the defect moves most, up or down. In, Ga and Zn count as bonded to O within 2.65, 2.35 and 2.5 Å, and to H within 2.45, 2.2 and 2.25, and H to O within 1.3.", "film's_making": "The film is modelled by 6 cubic, periodic and stoichiometric cells of 168 atoms, with no surface and no hydrogen of their own. A learned potential cooled each from a melt, at 10 K/ps from 1,900 to 700 K, at no pressure. 2 more of this film's cells were dropped for beginning to crystallise. r²SCAN relaxed the cells to zero pressure, though a cube keeps a shear stress of about 1 GPa, and aged them: it put a vacancy (neutral, and +2) or a proton at each O, or a hydride beside each metal atom, relaxed, undid that and relaxed again, and kept any form that was over 0.04 eV lower with no O–O or metal–metal bond. A wider search can still find lower ones. A sputtered or ALD film isn't made so, and its structure may differ.", "known_errors": "An initial-state shift can have the wrong sign beside a defect: in our first 450 or so defects, r²SCAN's hole added 0.4 to 1.0 eV at a hydroxyl, and took 0.3 to 1.0 eV from a metal with trapped electrons, 0.2 ± 0.1 from a hydride's metal and 0.1 ± 0.2 from an O beside a vacancy. Beside a charged defect that was alone, with no free carriers, the shifts would be roughly 0.2 eV higher for each positive charge and lower for each negative one, which can be 100% of them, and that isn't added. The few drawn atoms leave the zero of the shifts with a hole unsure by about 0.04 eV, or 8% of a shift of 0.5 eV. In five defects' cells, a cutoff of 600 eV or four k-points moved r²SCAN's shifts by at most 0.01 eV, or 2% of their mean size. Between gases, such shifts were within about 5% of those of PySCF with all electrons, though each metal had only two or three gases. No larger cell was tried, and no second code has repeated a film.", "lab_check": "Against hydroxyls' measured O 1s shifts in eight crystalline hydroxides and oxyhydroxides, r²SCAN's were 14% (0.16 eV) off on average, mostly too small, which passes our bar of 25%. LAK's and HSE06's were 12% off. In amorphous InGaZnO₄, ZnGa₂O₄ and ZnAl₂O₄, seven separations of O 1s from a metal's line, less the same in that metal's own oxide, were 92% (0.23 eV) off in r²SCAN, which misses that bar, though the sources themselves scatter by 0.1 to 0.3 eV. The shifts of metal–metal bonds in GaSe and InSe had the right sign and were 33% too small, but are too few for a test. No shift at a vacancy or a hydride was checked.", "series": "XPS shifts: added H atoms in amorphous In–Ga–Zn oxide (In:Ga:Zn = 5:1:3)", "cell": {"name": "cell 3, site 105", "atoms_with_no_defect": "In40 Ga8 Zn24 O96", "side_Å": 12.96, "film's_density_g/cm³": 6.31}, "charge": "+1", "hydrogen_is": "a hydroxyl", "atoms_within_4_Å_of_the_defect_or_described_below,_by_their_numbers_in_this_cell,_xyz_in_Å": "H 168: 0.00 0.00 0.00; O 135: -0.12 -0.96 0.06; O 105: 0.06 1.70 -1.77; Zn 54: -1.56 0.68 -1.97; O 147: 2.08 1.85 -0.02; In 26: -0.47 -1.53 2.28; Zn 61: -2.17 -1.74 -0.43; In 9: 0.54 -1.88 -2.16; O 149: -2.89 0.15 -0.58; Ga 41: 0.37 2.93 -0.42; O 155: 1.68 -0.78 2.38; O 103: -0.45 2.72 1.22; Zn 70: 2.56 0.52 -1.53; O 116: -1.40 -1.24 -2.45; Zn 65: 2.13 -2.25 0.84; In 28: 2.87 0.59 1.46; Zn 49: -2.94 0.83 1.17; O 133: -2.03 -0.06 2.57; O 113: 3.23 -0.84 -0.15; O 85: 1.29 -3.27 -0.75; O 95: -1.76 -2.95 1.05; O 152: 1.91 -0.54 -3.01; O 101: 0.70 -3.29 1.96", "about_this_form": ["The film doesn't go back once this defect is undone, so its changes include a lasting rearrangement."], "atoms": [{"line": "O 1s of atom 135", "is": "a hydroxyl's O", "neighbours_(and_how_many_O_each_metal_has)": "Zn at 2.25 Å (5 O), In at 2.33 Å (6 O), In at 2.48 Å (5 O); H at 0.969 Å", "from_the_defect_Å": 0.97, "in_the_perfect_film": "Zn at 2.02 Å (4 O), Zn at 2.06 Å (4 O), In at 2.20 Å (6 O)", "moved_from_there_Å": 0.43, "initial-state_shift_in_r²SCAN_eV": 0.57, "of_which_the_change_from_the_perfect_film_eV": 1.15, "shift_with_the_hole_eV": {"r²SCAN": 1.17, "LAK": 1.34, "HSE06": 1.17}}, {"line": "Zn 2p of atom 54", "is": "the most changed metal within 4 Å", "neighbours": "O at 1.93, 1.96, 1.99 and 2.00 Å; nearest metal Zn at 2.94 Å", "from_the_defect_Å": 2.61, "in_the_perfect_film": "O at 1.94, 1.94, 1.97 and 2.00 Å; nearest metal Zn at 2.91 Å", "moved_from_there_Å": 0.03, "initial-state_shift_in_r²SCAN_eV": 0.1, "of_which_the_change_from_the_perfect_film_eV": 0.41, "shift_with_the_hole_eV": {"r²SCAN": 0.16, "LAK": 0.15, "HSE06": 0.17}}], "other_atoms_within_4_Å": {"columns": "the atom (and its neighbours), its distance from the defect in Å, its initial-state shift in r²SCAN, and the change in that from the perfect film, in eV", "rows": ["O 105 (GaZn2) 2.45 0.00 0.14", "O 147 (In2GaZn) 2.79 0.06 -0.02", "In 26 (6 O) 2.79 -0.15 0.26", "Zn 61 (5 O, was 4 O) 2.82 0.23 0.12", "In 9 (5 O, was 4 O) 2.91 0.31 0.00", "O 149 (InZn3) 2.95 0.43 0.59", "Ga 41 (5 O) 2.99 0.09 -0.15", "O 155 (In3Zn) 3.01 -0.30 0.07", "O 103 (In2Ga, was In2GaZn) 3.02 0.07 -0.73", "Zn 70 (4 O) 3.03 0.01 0.03", "O 116 (In2Zn2, was In2Zn) 3.08 0.18 0.47", "Zn 65 (5 O) 3.21 -0.45 -0.03", "In 28 (5 O) 3.27 -0.14 0.09", "Zn 49 (4 O) 3.27 0.36 0.18", "O 133 (InGaZn, was In2GaZn) 3.28 0.16 0.14", "O 113 (InZn3) 3.35 0.02 0.05", "O 85 (In2Zn2) 3.59 0.14 -0.12", "O 95 (In2Zn2) 3.59 -0.01 0.24", "O 152 (In2Zn2) 3.61 0.45 0.10", "O 101 (In2Zn2) 3.89 -0.64 0.07"]}, "initial-state_shifts_in_r²SCAN_of_the_cell's_95_O_other_than_a_hydroxyl's": {"mean_change_from_the_perfect_film_of_the_12_within_4_Å_eV": 0.08, "greatest_eV": {"here": 0.98, "at_the_same_sites_in_the_perfect_film": 0.79}, "number_over_+0.8_eV": {"here": 1, "at_the_same_sites_in_the_perfect_film": 0}}, "rough_addition_to_the_shifts_beside_the_defect_if_it_were_alone,_with_no_background_or_free_carriers,_as_a_point_charge_in_the_film's_calculated_static_permittivity_eV": 0.18, "mean_seconds_for_one_hole_on_16_vCPUs,_with_the_last_two_starting_from_r²SCAN's_orbitals": {"the start in PBEsol": 170, "r²SCAN": 276, "LAK": 340, "HSE06": 2074}, "run_times": ["r²SCAN ground state, with core levels and field gradients, in VASP, 2 runs (168 to 169 atoms): 543 to 642 s each on 16 vCPUs (Intel Xeon).", "single points with a core hole in r²SCAN, then LAK, then HSE06, in VASP, 2 runs (169 atoms): 2,418 to 3,306 s each on 16 vCPUs (AMD EPYC).", "LAK ground state, with core levels and field gradients, in VASP (169 atoms): 807 s on 16 vCPUs (AMD EPYC).", "HSE06 ground state, with core levels and field gradients, in VASP (169 atoms): 2,521 s on 16 vCPUs (AMD EPYC)."]}